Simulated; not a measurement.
{"formula": "Sr2RuTaO6", "space_group": "Fm-3m", "property": "magnetocrystalline anisotropy and orbital moments", "method": {"name": "r²SCAN with spin–orbit coupling, by second variation with a local stand-in for r²SCAN's exchange–correlation kernel in the spins' response", "program": "dft", "known_error": "On 20 ferromagnetic metals in our tests, given their measured structures and orders, it had the measured easy direction for 15 and the anisotropy constant within a factor of two for 10, but another order can reverse its sign."}, "notes": ["These values belong to the calculated collinear order, which may well not be the real one, and another order would have others.", "The finest k-mesh has 343 points, with 79 empty bands and a smearing of 0.1 eV.", "By its cubic symmetry the crystal has no anisotropy of second order.", "The remaining notes are on the crystal's structure and ground state.", "Without a U, r²SCAN can turn an insulating oxide or halide with moments into a metal.", "The magnetic orders were compared without spin–orbit coupling, which is strong on Ru, and can change which is lowest.", "r²SCAN can give a metal moments that are too large, or that the real one lacks, and can choose the wrong order."], "caution": "The crystal's structure or ground state is in some doubt; see the notes after the results.", "structure": {"cell": {"a": 7.965}, "sites": [["Sr", "8c", 0.25, 0.25, 0.25], ["Ru", "4a", 0, 0, 0], ["Ta", "4b", 0.5, 0.5, 0.5], ["O", "24e", 0.2527, 0, 0]], "relaxed_in": "r²SCAN", "starting_structure": "a calculated one from the Alexandria database"}, "values": {"anisotropy_constant_MJ_per_m3": null}, "ground_state": {"method": "r²SCAN", "program": "dft", "energy_above_hull_meV_per_atom": 20, "magnetic_order": "ferromagnetic"}, "notes_on_the_results": {"notes": ["None of the figures below is given as a value, since it is an oxide or a halide that comes out as a metal, which is often false and then spoils the anisotropy.", "Spin–orbit coupling is added to the collinear state by second variation. In r²SCAN the spin moments within atomic spheres are Ru 0.61, O 0.04 μB. The net spin moment gives μ₀M = 0.09 T.", "Orbital moments within atomic spheres, in second variation, with the spins along a, and positive where parallel to the atom's spin: Ru 0.090; Ta −0.006; O 0.003 μB.", "The remaining notes are on the crystal's structure and ground state.", "The Ru ions lie on a symmetry axis and, by a rough count from the net moment, may have their d level partly filled. Uniform strains that split it led to no clearly lower state, but no run started from a Jahn–Teller distortion that alternates from ion to ion. So r²SCAN could have missed a gap that needs such a distortion, or an order of the orbitals or charges."]}, "run_times": {"this_property": ["r²SCAN single point with force-theorem magnetic anisotropy (10 atoms, 7×7×7 k-mesh, spin-polarised): 40 s on 4 vCPUs (Intel Xeon)."]}}